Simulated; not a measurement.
{"formula": "RbCeAuS3", "space_group": "Cmcm", "property": "refractive index and optical absorption", "method": {"name": "r²SCAN+rVV10 by independent particles, moved to HSE06's gap, without excitons, local fields, phonons or spin–orbit coupling", "program": "dft", "known_error": "In our tests on 54 crystals with direct gaps over 1.2 eV, it missed the refractive index measured below the gap by 3% on average, while Abbe numbers were about a quarter too high, and absorption near the edge was often only half the measured."}, "notes": ["If p, d or f levels of Au form a band edge, spin–orbit coupling mixes them, which can brighten a weak or forbidden transition, though not one that parity forbids, and can shrink the spread between polarisations. r²SCAN+rVV10 misplaces the f levels of Ce, so the transitions from or to them are unreliable.", "The onsets share the error of HSE06's gap. In our three tests on gaps that end in an empty f level, HSE06 without spin–orbit coupling lay 0 to 1.1 eV above the measured optical gap.", "Coordinates of k are in the reciprocal axes of the conventional cell.", "The remaining notes are on the crystal's structure and ground state.", "r²SCAN leaves the 4f electron of trivalent Ce at the Fermi level, which can make an insulator a metal. A partly filled 4f shell has several states in r²SCAN, and a calculation can end in one that is up to 0.1 eV per atom above the lowest.", "With spin–orbit coupling a gap in r²SCAN+rVV10 is usually too narrow, so it needn't be nearer the real one than the gap without."], "caution": "Some of these results are doubtful; see the notes after them.", "structure": {"cell": {"a": 4.107, "b": 14.385, "c": 10.437}, "sites": [["Rb", "4c", 0, 0.2591, 0.25], ["Ce", "4a", 0, 0, 0], ["Au", "4c", 0, 0.5515, 0.25], ["S", "4c", 0, 0.9398, 0.25], ["S", "8f", 0, 0.3749, 0.542]], "relaxed_in": "r²SCAN+rVV10", "starting_structure": "a calculated one from the Alexandria database"}, "values": {"refractive_index_at_long_wavelengths": 2.57, "electronic_permittivity": 6.63, "refractive_index_at_589_nm": 3.43, "refractive_index_at_589_nm_by_polarisation": {"along a": 3.65, "along b": 2.59, "along c": 3.92}, "birefringence_at_long_wavelengths": 0.458, "birefringence_at_589_nm": 1.329, "abbe_number": null, "onset_of_direct_absorption_at_1_per_μm_eV": 2.02, "onset_above_band_gap_eV": 0.27, "onset_of_direct_absorption_at_10_per_μm_eV": 2.15, "direct_absorption_at_589_nm_per_μm": 5.0, "efficiency_of_an_ideal_solar_cell_0.5_μm_thick_by_direct_absorption_percent": 19.1}, "ground_state": {"method": "r²SCAN+rVV10", "program": "dft", "energy_above_hull_meV_per_atom": 5, "magnetic_order": "none"}, "notes_on_the_results": {"notes": ["Every transition is moved up by 0.95 eV, which makes the least direct gap 1.91 eV, as in HSE06. The band gap in HSE06 is 1.75 eV, and without phonons nothing is absorbed between the two.", "The transition across r²SCAN+rVV10's least direct gap, at the zone-boundary point k = (0, 1, 0), is forbidden or nearly so: its Kane energy 2|p|²/m is under 0.01 eV. The first transition at that point whose mean Kane energy is 1 eV or more lies 2.47 eV higher.", "Some polarisation reaches 1 per μm at 2.00 eV, and at 2.15 eV all of them do, a spread of 0.15 eV. By axis, it is first reached at 2.04 eV along a, 2.15 eV along b and 2.00 eV along c.", "Up to 9 eV, the mean ε₂, smoothed by 0.1 eV, has peaks of 5.5 at 2.5 eV, 4.5 at 3.4 eV, 7.2 at 5.7 eV and 6.9 at 7.9 eV.", "Light of 589 nm lies above the direct gap, so the index there is the real part of a complex one, which we haven't tested and which can change fast with the wavelength. The mean index doesn't rise from 656 nm to 486, where it is 3.00 and 2.73, so it has no Abbe number.", "Sunlight (AM1.5G) offers 21.0 mA/cm² above the band gap of 1.75 eV, of which a film 500 nm thick on a mirror, with no reflection at its front, absorbs 14.4 by direct transitions. With only the radiative loss of a perfect absorber with that gap, a film's efficiency would be 19.1%.", "Spin–orbit coupling, which is left out, narrows the least direct gap by 0.18 eV, and may move the onsets by as much. The absorption at 589 nm could then be much stronger.", "The remaining notes are on the crystal's structure and ground state.", "At its size, the gap in r²SCAN+rVV10 is typically 20 to 40% too narrow, by our tests, and can be under half the real one.", "Its Ce comes out tetravalent, with no moment, which is doubtful in a compound without N, O, F or Cl: in our tests Ce was trivalent in all 30 such compounds that had a gap and a measured structure, though most of their formulas ask for that. So the real crystal, if it exists, may have moments on Ce, and then a narrower gap or none, whatever the method's usual error."]}, "run_times": {"this_property": ["HSE06 single point with band energies (12 atoms, 81 k-points, bands at 6 k-points): 5.4 min on 16 vCPUs (Intel Xeon).", "r²SCAN+rVV10 single point with independent-particle optics (12 atoms, 120 k-points, 60-point k-mesh for the optics, 139 bands, k·p interpolation between the k-points): 2.7 min on 4 vCPUs (Intel Xeon).", "r²SCAN+rVV10 single point with independent-particle optics (12 atoms, 120 k-points, 1 k-point for the optics, 43 empty bands): 1.7 min on 4 vCPUs (Intel Xeon).", "Together these used 1.7 vCPU-hours."]}}